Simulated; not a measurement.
{"formula": "AgPO3", "space_group": "P2_1/c", "property": "point defect", "of": {"defect": "F on O's site", "site": ["O", "4e", 0.3842, 0.7256, 0.0565]}, "method": {"name": "HSE06 supercell at one k-point, with the atoms held where r²SCAN left them after a search in PBEsol, and corrected for its size", "program": "VASP 6.6.1, with our DFT code for the band gap and the permittivities, and pydefect 0.10.1 for the correction"}, "notes": ["Charges from +1 to −1 were calculated, in a supercell of 80 atoms whose images lie 10.4 Å apart. There, at one mean-value k-point, away from Γ, VASP relaxed twelve defect structures with PBEsol, and then, with r²SCAN, the best at each charge that the defect held. A relaxation stops, often at its first step in the second functional, once it is predicted to gain under 4 meV more in the first or 8 meV in the second, and that gain is counted. One that runs out of steps may have up to 50 meV left. The size correction (after Kumagai and Oba) uses a static permittivity of 7.1 to 10.5 by axis. Of three sites it is on the one that is lowest at a charge of +1, by 0.00 and 1.33 eV in PBEsol. Its other charges were started only there, and on another site its levels may differ.", "Only the nearest neighbours are listed, so longer bonds may be left out.", "The remaining notes are on the crystal's structure and ground state.", "A crystal with this formula and space group has been made, but this one began from another, predicted structure, and needn't have the same arrangement of atoms.", "r²SCAN puts Cu's and Ag's filled d levels too high, so such a compound's gap is typically 0.8 to 1.5 eV too narrow, and can close."], "caution": "Some of these results are doubtful; see the notes after them.", "values": {"host_band_gap_eV": 3.82, "stable_charges": null, "transition_levels": [{"charges": "+1/-1", "above_valence_band_eV": null, "below_conduction_band_eV": null}]}, "structure": {"cell": {"a": 5.825, "b": 4.278, "c": 11.272, "beta": 109.72}, "sites": [["Ag", "4e", 0.1685, 0.139, 0.4222], ["P", "4e", 0.3563, 0.6277, 0.6709], ["O", "4e", 0.1174, 0.4928, 0.6679], ["O", "4e", 0.4335, 0.6309, 0.2868], ["O", "4e", 0.3842, 0.7256, 0.0565]], "relaxed_in": "r²SCAN", "starting_structure": "a calculated one from the Alexandria database"}, "ground_state": {"method": "r²SCAN", "program": "our DFT code", "energy_above_hull_meV_per_atom": 14, "magnetic_order": "none"}, "notes_on_the_results": {"notes": ["VASP then ran HSE06 on four of the defect's structures and on the perfect cell, with the atoms held. Those are the states that were stable in r²SCAN or might become so, and the hybrid hasn't tested any other charge. The valence-band top is the perfect cell's highest level, moved by r²SCAN's step from its k-point to the true top, and the gap of 3.8 eV is HSE06's by our DFT code.", "As the Fermi level rises through the gap, the defect's charge seems to go from +1 to −1. (+1/−1) isn't settled: at a charge of 0, the study in r²SCAN, with self-interaction taken out, traps its electron, and the hybrid binds it less than that study does, and by under 0.6 eV if at all, on a structure from that study. Whatever that state's energy, the charges +1 and −1 cross 3.06 eV above the valence-band top and 0.76 eV below the conduction-band bottom, so the donor level is at least that deep. The charge of −1 may not be stable at all, since the state at a charge of 0 may lie lower.", "Counting from the valence-band top, the study from r²SCAN's energies, in the same gap, has (+1/−1) at 2.83 eV.", "At a charge of +1, it has 1 P at 1.55 Å, where O had 1 P at 1.49 Å. At a charge of −1, it has 2 Ag at 2.22 to 2.34 Å, 1 P at 2.27 Å and 2 O at 2.47 to 2.68 Å, where O had 1 P at 1.49 Å, 1 Ag at 2.24 Å and 1 O at 2.45 Å, and lies 0.3 Å off the site, and one O atom has moved 1.0 Å away from the defect's site.", "These further numbers aren't settled. A state at a charge of 0 isn't counted, since a carrier is bound less than in r²SCAN with its self-interaction taken out. If it is counted, then by HSE06's own states, at +1, 0 and −1, the metastable (+1/0) lies 0.15 eV below the conduction-band bottom.", "HSE06 often makes so wide a gap too narrow, by a few tenths of an eV or, in the widest, by over 2 eV, so levels may lie further from one edge or both than is given, and one just inside the true gap may be missed.", "The remaining notes are on the crystal's structure and ground state.", "The crystal's relaxation moved far from the starting structure.", "The crystal lies 14 meV per atom above another structure of this formula, a measured one (COD 2229539) in space group P2_1/c too but with its atoms arranged differently."], "on_the_method": {"known_error": "Twenty donors' levels were 0.13 eV from measured ones on average, but the eight deeper than 0.1 eV were 0.3 off and the worst 1.2."}}, "run_times": {"this_property": ["Our DFT code, r²SCAN single point (20 atoms, 36 k-points): 13 s on 4 vCPUs (Intel Xeon).", "Our DFT code, r²SCAN single point (20 atoms, 150 k-points): 10 s on 16 vCPUs (Intel Xeon).", "Our DFT code, HSE06 single point (20 atoms, 40 k-points): 70 s on 16 vCPUs (Intel Xeon).", "Our DFT code, r²SCAN single point with band energies (20 atoms, 80 k-points, bands at 4 k-points): 25 s on 4 vCPUs (Intel Xeon).", "Our DFT code, r²SCAN DFPT Γ-point phonons, permittivity and Born charges with their ground state (20 atoms, 60 k-points, further k-points of its own for the field's response): 87 s on 16 vCPUs (Intel Xeon).", "pydefect, finite-size charge corrections, 16 runs: 1 to 3 s each on 4 vCPUs, summing to 30 s.", "Its runs, timed or not, include those on the perfect crystal, and the semilocal search for the defect's structures."]}}